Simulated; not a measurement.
{"subject": "a clean grain boundary", "material": "HfO2 (monoclinic)", "boundary": "(-211) twin boundary", "method": "Plane-wave PAW DFT in our DFT code, at 0 K, without vibrations or spin–orbit coupling. The cell is a periodic bicrystal of 156 atoms, with two equivalent boundaries about 15 Å apart. r²SCAN relaxed its atoms (to 0.01 eV/Å, from a shaken start in place of the program's test for saddles) and its third vector, with the other two held at r²SCAN's bulk lattice. The boundary's energy is the bicrystal's excess over the perfect crystal, on the same k-points in the plane. The work of separation is the energy to part one boundary into two faces in the same repeat, so it has no plastic work and no larger reconstruction. The faces are as the cut leaves them, and may keep part of the boundary. r²SCAN relaxed the faces on a coarser mesh, and their energy is on the bicrystal's. The values in HSE06 and PBEsol are single points on r²SCAN's structures, scaled evenly to each method's own bulk volume. The bicrystal's mesh has 8 k-points (4 in HSE06), a Gaussian smearing of 0.01 eV is extrapolated to none, and the smooth cutoff's middle is 540 eV in r²SCAN, 510 eV in HSE06 and 510 eV in PBEsol. The search for lower electronic states was on for these energies.", "search": "Potentials only proposed the structures. 4,575 trials, many with annealing, varied the grains' slide and the boundary's number of atoms, in one coincidence cell alone, at the crystal's own composition. Most ran on the learned potential NEP89, and the learned potential PET-MAD ranked the best. The first two searches, which were independent, ended on the same energy. r²SCAN relaxed 3 candidates, and this is the lowest that ended soundly, or the simplest within 0.003 J/m² plus 0.7% of it. The cut is the weakest that the potential found among 64 flat and wavy ones.", "lab_check": "Too few measurements could be compared to pass or fail our energies of oxides' boundaries. The mean error of r²SCAN was 0.83 J/m² for 2 loosely measured polycrystals, MgO and Al₂O₃ (45% of their size). Two or three ordered boundaries stood for each.", "our_tests": "These are of samples from all our crystals. Of 62 boundaries searched again, about three times as long and from other seeds, 4 fell by 3 to 5% in energy and no other by over 1%. In 30, grains 1.7 times as thick changed the energy by 1.3% on average (at most 6.5%), and the excess volume by 0.03 Å (10% of its mean). Relaxing 13 again, with no symmetry and the program's own tolerances and test for saddles, left 12 within 0.5%, while one grain of the other transformed. On six, VASP's r²SCAN was within 3% of our DFT code's in the work of separation, and in the energy within 4%, or 0.003 J/m² for a twin of 0.02.", "doubts": ["Its work of separation is an upper bound, as a larger repeat or a further search may find a weaker cut."], "geometry": {"relation": "The upper grain is the lower one turned by 180° about the boundary's normal.", "disorientation_deg": 130, "lower_grain's_directions": {"x": "[01-1]"}, "r²SCAN_lattice_constants_A": [5.113, 5.182, 5.295], "r²SCAN_beta_deg": 99.5, "space_group": "P2₁/c", "in_series": ["twins by 180° about the boundary's normal"]}, "boundary_energy_J_m2": {"r²SCAN": 1.454, "HSE06": 1.436, "PBEsol": 1.407}, "work_of_separation_J_m2": {"r²SCAN": 1.65, "HSE06": 1.43, "PBEsol": 1.48}, "agreement": "The methods agree on the sign of the boundary's energy, and span 3% of r²SCAN's value. The methods agree on the sign of the work of separation, and span 13% of r²SCAN's value.", "r²SCAN_plain_faces": {"about": "r²SCAN relaxed the perfect crystal's slab, 14 Å thick or more and in its smallest repeat, at the flat cut on this plane that the potential found weakest. Where the grains' planes differ, it's the mean of their two slabs. Those faces may be polar, and then lie far above the reconstructed ones that a real crystal would have. The work to those faces is the work of that cleaving less the boundary's energy.", "work_of_cleaving_the_perfect_crystal_J_m2": 3.17, "work_of_separation_to_those_faces_J_m2": 1.72}, "r²SCAN_form": {"about": "A bond joins unlike atoms within 2.81 Å, so any between like atoms go uncounted. An atom is disturbed if its nearest shells, of twelve or more atoms, lie, as a root mean square, over a tenth of the shortest bond from their places in either grain. A hole's radius is the distance from its middle to the nearest nucleus. Counts are for one boundary.", "excess_volume_A3_per_A2": 0.3, "repeat_in_coincidence_cells": 1, "repeat's_area_A2": 62.8, "the_boundary's_plane_is": "no mirror or glide plane", "disturbed_atoms_per_nm2": 55.7, "net_bonds_missing_per_nm2": 8.0, "bonds_cut_in_separation_per_nm2": 14.3, "shortest_distances_A": {"bicrystal": {"Hf–Hf": 3.18, "Hf–O": 2.0, "O–O": 2.45}, "bulk": {"Hf–Hf": 3.31, "Hf–O": 2.04, "O–O": 2.53}}, "roomiest_hole's_radius_A": {"bicrystal": 2.21, "bulk": 2.03}}, "r²SCAN_sites": {"about": "The 12 most disturbed of the boundary's unlike sites, and then the bulk's. The bulk's charges and moments are each element's mean.", "columns": ["element", "height_over_the_boundary_A", "in_each_repeat", "bonds", "shortest_bond_A", "mean_bond_A", "voronoi_volume_A3", "bader_charge_e"], "rows": [["O", -0.11, 1, 3, 2.06, 2.09, 13.5, -1.35], ["Hf", 0.23, 1, 6, 2.03, 2.12, 10.1, 2.72], ["O", -1.38, 1, 3, 2.03, 2.06, 13.9, -1.34], ["O", -0.13, 1, 3, 2.05, 2.16, 14.7, -1.38], ["Hf", -1.16, 1, 6, 2.0, 2.11, 10.0, 2.7], ["O", 2.05, 1, 3, 2.07, 2.11, 13.1, -1.34], ["Hf", 0.39, 1, 6, 2.01, 2.1, 9.5, 2.72], ["O", 0.46, 1, 3, 2.02, 2.19, 14.3, -1.33], ["O", 1.39, 1, 3, 2.11, 2.17, 15.1, -1.39], ["O", -1.41, 1, 3, 2.04, 2.07, 12.6, -1.33], ["Hf", -1.45, 1, 6, 2.05, 2.07, 9.9, 2.67], ["O", -0.74, 1, 3, 2.06, 2.14, 14.4, -1.37], ["Hf", "bulk", null, 7, 2.04, 2.15, 9.2, 2.73], ["O", "bulk", null, 4, 2.14, 2.2, 12.2, -1.36], ["O", "bulk", null, 3, 2.04, 2.08, 13.2, -1.36]]}, "band_edges_eV": {"about": "The bicrystal's levels are of its sampled k-points alone, which can miss their extremes by tenths of an eV, and a level within about 0.05 eV of an edge can't be told from it. The grains' edges are the perfect crystal's, aligned by the potentials at the atoms in their middles, and where the grains differ, the edge nearer to midgap is taken, and their offset alone narrows the cell's gap. A level beyond its edge, or a gap wider than the crystal's, comes from that sampling or the thin grains, and means only that no level was found in the gap there.", "r²SCAN": {"gap": 4.39, "the_perfect_crystal's_gap": 4.59, "highest_filled_level_over_the_valence_edge": 0.18, "lowest_empty_level_over_the_conduction_edge": 0.15, "upper_grain's_edges_over_the_lower's": 0.16}, "HSE06": {"gap": 5.52, "the_perfect_crystal's_gap": 5.71, "highest_filled_level_over_the_valence_edge": 0.15, "lowest_empty_level_over_the_conduction_edge": 0.15, "upper_grain's_edges_over_the_lower's": 0.2}, "PBEsol": {"gap": 3.86, "the_perfect_crystal's_gap": 3.97, "highest_filled_level_over_the_valence_edge": 0.17, "lowest_empty_level_over_the_conduction_edge": 0.19, "upper_grain's_edges_over_the_lower's": 0.13}}, "r²SCAN_other_forms": [{"repeat_in_coincidence_cells": 1, "boundary_energy_J_m2": 1.462, "excess_volume_A3_per_A2": 0.41}, {"repeat_in_coincidence_cells": 1, "boundary_energy_J_m2": 1.466, "excess_volume_A3_per_A2": 0.25}], "r²SCAN_structure": {"about": "The relaxed bicrystal, in Cartesian Å. One boundary lies at z = 14.61, and the other at about -2.", "cell": [[7.409, 0.0, 0.0], [-0.441, 8.481, 0.0], [-2.245, -4.342, 29.227]], "atoms": ["Hf 1.31 6.18 0.01", "O 2.16 8.16 0.04", "Hf 5.16 6.03 0.21", "O 6.96 7.43 0.30", "O 5.03 3.65 0.31", "O 1.28 4.14 0.85", "O 4.57 7.65 1.38", "O 3.07 2.23 1.38", "Hf 6.69 0.41 1.70", "Hf 3.25 0.10 1.90", "O 6.92 2.63 1.96", "O 1.90 6.66 2.05", "O 5.74 5.27 2.15", "Hf 4.88 3.30 2.43", "O 1.21 0.78 2.51", "Hf 1.47 3.01 2.68", "O 4.96 1.20 2.83", "O 3.18 4.25 2.97", "O 6.35 7.75 3.61", "O 0.72 4.64 3.64", "Hf 2.41 5.92 3.89", "O 3.16 -0.36 4.00", "Hf 6.42 5.67 4.06", "O 5.59 3.72 4.28", "O 1.97 2.23 4.47", "Hf 1.11 0.29 4.63", "O 4.38 6.31 4.67", "Hf 5.12 0.06 4.76", "O 0.77 6.70 5.07", "O 6.83 1.31 5.12", "O 4.37 1.68 5.75", "O 2.56 4.76 5.83", "Hf 6.07 2.94 6.13", "O 6.35 5.16 6.19", "Hf 2.67 2.68 6.34", "O 1.83 0.71 6.51", "O 5.58 -0.71 6.59", "Hf 4.29 5.80 6.76", "O 0.61 3.32 6.90", "Hf 0.90 5.54 6.97", "O 4.41 3.72 7.26", "O 2.60 6.80 7.34", "O 0.14 7.17 7.98", "O 6.20 1.78 8.02", "Hf 2.29 -0.06 8.34", "O 2.59 2.17 8.43", "Hf 6.29 -0.29 8.47", "O 5.00 6.25 8.62", "O 1.38 4.76 8.81", "Hf 0.55 2.81 9.04", "O 4.25 0.36 9.09", "Hf 4.56 2.57 9.21", "O 6.25 3.84 9.46", "O 0.62 0.73 9.48", "O 3.79 4.23 10.12", "O 2.44 -1.20 10.27", "Hf 5.50 5.47 10.41", "O 6.20 -0.78 10.58", "Hf 2.08 5.18 10.67", "O 1.23 3.21 10.94", "O 5.07 1.82 11.04", "O 0.04 5.85 11.14", "Hf 4.16 -0.10 11.20", "Hf 0.72 -0.41 11.40", "O 3.90 6.26 11.71", "O 2.40 0.83 11.72", "O 5.69 4.34 12.25", "O 1.94 4.83 12.79", "O 0.00 1.05 12.80", "Hf 1.81 2.45 12.88", "O 4.81 0.32 13.05", "Hf 5.65 2.30 13.08", "Hf -0.08 5.19 13.16", "O 3.70 3.13 13.21", "O 0.71 -1.28 13.23", "Hf 3.95 5.15 13.45", "O 0.12 3.26 13.87", "O 2.23 1.09 14.48", "O 5.77 5.39 14.51", "O 3.68 -1.91 14.67", "Hf 0.48 0.08 14.84", "Hf 4.27 0.17 15.00", "O 5.07 2.02 15.07", "O 6.08 -0.66 15.52", "O 1.15 -1.64 15.69", "O 2.68 4.08 16.01", "Hf -0.99 5.89 16.43", "Hf 2.93 -2.39 16.58", "O -1.04 3.83 16.67", "O 0.29 1.15 16.68", "O 3.39 -0.35 16.73", "Hf 0.96 3.06 17.02", "Hf 4.39 3.29 17.08", "O 4.50 5.59 17.14", "O 0.86 5.18 17.55", "O 2.69 2.12 17.63", "O 5.13 1.56 17.98", "O -0.50 -1.42 18.23", "Hf 3.38 0.44 18.58", "Hf -0.57 0.69 18.61", "O 3.12 -1.84 18.71", "O 0.26 2.63 18.86", "O 4.03 4.00 19.02", "Hf 5.15 -2.46 19.23", "O 1.44 0.02 19.32", "Hf 1.17 -2.22 19.42", "O 5.07 -0.35 19.66", "O -0.97 5.05 19.80", "O 1.50 4.61 20.38", "O 3.30 1.56 20.46", "Hf -0.23 3.39 20.73", "O -0.53 1.17 20.74", "Hf 3.21 3.63 20.87", "O 4.44 -2.90 21.07", "O 0.72 -1.44 21.25", "Hf 1.51 0.51 21.45", "O 5.26 2.97 21.58", "Hf 4.96 0.75 21.59", "O 1.42 2.58 21.86", "O 3.22 -0.48 21.95", "O -1.71 -0.91 22.52", "O -0.35 4.49 22.66", "Hf 3.99 -2.13 22.90", "O 3.28 4.12 23.01", "Hf 0.01 -1.88 23.09", "O 0.69 0.14 23.30", "O 4.46 1.51 23.46", "O 2.05 -2.50 23.62", "Hf -2.11 3.45 23.72", "Hf 1.34 3.70 23.74", "O -1.74 -2.92 24.09", "O -0.41 2.57 24.34", "O 2.03 2.01 24.69", "O 3.87 -1.04 24.77", "O 0.22 -1.45 25.18", "Hf 0.33 0.85 25.25", "Hf 3.76 1.08 25.31", "O 1.33 4.49 25.59", "O 4.43 2.99 25.64", "O -1.64 0.31 25.66", "Hf 2.23 -1.95 25.74", "Hf -1.70 -1.75 25.90", "O 2.04 0.06 26.32", "O 4.01 -2.70 26.63", "O -0.92 -3.68 26.80", "O -0.35 2.12 27.25", "Hf 0.45 3.97 27.32", "Hf 4.24 4.06 27.48", "O 1.48 -2.43 27.65", "O -1.05 -1.25 27.82", "O 2.49 3.05 27.84", "O 4.60 0.88 28.45", "Hf 0.77 -1.01 28.87", "O 4.45 -3.06 29.09", "O 1.02 1.01 29.12", "Hf 4.81 -1.05 29.16"]}, "run_times": ["search for the boundary's low forms, on the learned potential NEP89 (in LAMMPS) and the learned potential PET-MAD, 4 runs: 1,790 to 2,376 s each on 16 vCPUs (AMD EPYC).", "r²SCAN relaxation of the bulk, in our DFT code (12 atoms): 27 s on 16 vCPUs (AMD EPYC).", "r²SCAN relaxation of one form of the boundary, with single points of it and of the perfect crystal, in our DFT code, 3 runs (156 to 180 atoms): 344 to 867 s each on 16 vCPUs (Intel Xeon 6975P-C, Intel Xeon Platinum 8259CL).", "r²SCAN single points of the bicrystal and the perfect crystal, in our DFT code (156 atoms): 1,661 s on 16 vCPUs (Intel Xeon).", "search for the weakest cut, on the learned potential PET-MAD (156 atoms): 692 s on 16 vCPUs (AMD EPYC).", "r²SCAN relaxation and single point of the cleaved cell, in our DFT code (156 atoms): 494 s on 32 vCPUs (Intel Xeon).", "HSE06 relaxation of the bulk, in our DFT code (12 atoms): 187 s on 16 vCPUs (AMD EPYC).", "HSE06 single points of the bicrystal and the perfect crystal, in our DFT code (156 atoms): 118 s on one H100.", "HSE06 single point of the cleaved cell, in our DFT code (156 atoms): 106 s on one H100.", "PBEsol relaxation of the bulk, in our DFT code (12 atoms): 27 s on 16 vCPUs (AMD EPYC).", "PBEsol single points of the bicrystal and the perfect crystal, in our DFT code (156 atoms): 222 s on 16 vCPUs (AMD EPYC).", "PBEsol single point of the cleaved cell, in our DFT code (156 atoms): 380 s on 32 vCPUs (AMD EPYC 9755).", "r²SCAN single points of the bicrystal and the perfect crystal, in our DFT code, 2 runs (168 to 180 atoms): 630 to 663 s each on 32 vCPUs (AMD EPYC 9755).", "search for the perfect crystal's weakest flat cut, on the learned potential PET-MAD (84 atoms): 165 s on 8 vCPUs (AMD EPYC).", "r²SCAN relaxation and single point of the cleaved cell, in our DFT code (84 atoms): 557 s on 16 vCPUs (Intel Xeon)."]}